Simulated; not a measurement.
{"formula": "CaAu12In6", "space_group": "R-3", "property": "orbital make-up of the electronic states", "method": {"name": "r²SCAN, with Löwdin's projections of the states", "program": "our DFT code", "known_error": "In our tests on 61 crystals, our DFT code and VASP agreed within 0.05 eV on a centre and 1 point on a share nine times in ten, but another choice of orbitals often changes a share by 10 to 60% of itself, and typically moves a centre by 0.1 eV, or by 0.3 for an early metal's d and 0.7 for a metal's p."}, "notes": ["Our DFT code projects the states on free atoms' orbitals, made orthogonal by Löwdin's method, and our own script averages over energy, so counts and shares are approximate.", "A shell's centre is the mean energy of the middle 80% of its filled states, over all its element's atoms, and its marks are the means around their 10% and 90% points. Its count includes its share of the bonds, so a formally empty shell has one too.", "Energies are from the Fermi level, and states are counted down to −12 eV, or −17 for In 5s and In 5p. A shell may have gaps between its marks, so its centre is a mean and needn't be a level. Weight in a distant band can pull a mark far out, and the centre too.", "Densities of states are of both spins, and are converged to about 5%, except beside narrow peaks and in dips. Those at the Fermi level are averaged over about 0.1 eV, so beside a steep edge they take in its tail.", "The rest of the states lies in shells that aren't named, such as most elements' outer s, or in no orbital, as between the atoms. Most metals' empty p shells aren't projected on, so their neighbours' counts and shares take in part of that weight.", "The empty d shell of Ca is projected on for the shares, and not for the counts.", "The d shell of Ca is wide enough to take in part of the neighbours' states, so its weight at the Fermi level can be too high.", "These states are calculated without spin–orbit coupling, which would split Au 5d and In 5p."], "structure": {"cell": {"a": 12.588, "c": 8.496}, "sites": [["Ca", "3a", 0, 0, 0], ["Au", "18f", 0.0074, 0.1438, 0.3651], ["Au", "18f", 0.0675, 0.4882, 0.7229], ["In", "18f", -0.0049, 0.7535, 0.2666]], "relaxed_in": "r²SCAN", "starting_structure": "a calculated one from the Alexandria database"}, "values": {"filled_shells": {"Au 5d": {"electrons_per_atom": 9.7, "centre_eV": -4.72, "lower_mark_eV": -6.1, "upper_mark_eV": -3.2}, "In 5s": {"electrons_per_atom": 1.3, "centre_eV": -5.84, "lower_mark_eV": -8.9, "upper_mark_eV": -1.1}, "In 5p": {"electrons_per_atom": 2.2, "centre_eV": -3.94, "lower_mark_eV": -7.4, "upper_mark_eV": -0.7}}, "states_at_the_fermi_level_per_eV_per_atom": 0.31, "mean_states_per_eV_per_atom_in_ranges_from_the_fermi_level": {"−1.5 to 0 eV": 0.29, "−0.3 to 0 eV": 0.3, "0 to 0.3 eV": 0.3, "0 to 1.5 eV": 0.33}, "shares_at_the_fermi_level_percent": {"In 5p": 35, "Au 5d": 14, "In 5s": 13, "Ca 3d": 4, "the rest": 33}, "states_at_the_fermi_level_per_eV_per_atom_of_its_element": {"Ca 3d": 0.23, "Au 5d": 0.072, "In 5s": 0.13, "In 5p": 0.35}}, "ground_state": {"method": "r²SCAN", "program": "our DFT code", "energy_above_hull_meV_per_atom": 58, "magnetic_order": "none"}, "notes_on_the_results": {"notes": ["Within 1.5 eV of the Fermi level the density of states, per eV and atom and averaged over about 0.1 eV, is highest (0.38) at +1.30 eV. Within 1.5 eV of the Fermi level it is lowest (0.24) at −0.50 eV."]}, "run_times": {"this_property": ["Our DFT code, r²SCAN single point with density of states, 2 runs (19 atoms, 6×6×6 k-mesh, 10×10×10 k-mesh for the density of states): 2.4 to 3.0 min each on 16 vCPUs (Intel Xeon).", "Of these, the runs added for the analysis of the shells (methods run: r²SCAN) used 38 vCPU-minutes.", "Of these, the runs added for the analysis of the Fermi level (methods run: r²SCAN) used 49 vCPU-minutes.", "A calculation may also rest on runs that weren't added for it."]}}